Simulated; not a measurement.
{"formula": "Y2NiPd", "space_group": "Pmn2_1", "property": "Bader charges", "method": {"name": "r²SCAN, with Bader's analysis of the density", "program": "our DFT code", "known_error": "In our tests on over 100 crystals, our DFT code's and VASP's mean charges of an element differed by 0.01 e in the median, and by about 0.3 e at most, in perchlorates, where our DFT code's match a calculation with all the electrons."}, "notes": ["A Bader charge is not an oxidation state: in a salt it's usually smaller, and in an alloy it also counts how the atoms share the space.", "Our own script averages the atoms' charges, and gives any maximum of the density on a bond between two like atoms of a non-metal or metalloid to those atoms.", "Electrons between the atoms, as in an electride, count as an atom's unless the density has a maximum there."], "caution": "The crystal's structure or ground state is in some doubt; see the notes after the results.", "values": {"mean_charges_e": {"Y": 1.57, "Ni": -1.4, "Pd": -1.74}, "mean_basin_volumes_Å3": {"Y": 16.6, "Ni": 23.8, "Pd": 27.9}}, "structure": {"cell": {"a": 4.348, "b": 7.082, "c": 5.512}, "sites": [["Y", "2a", 0, 0.0642, 0], ["Y", "2a", 0, 0.5728, 0.2255], ["Ni", "2a", 0, 0.2123, 0.5023], ["Pd", "2a", 0, 0.7099, 0.7261]], "relaxed_in": "r²SCAN", "starting_structure": "a calculated one from the Open Quantum Materials Database"}, "ground_state": {"method": "r²SCAN", "program": "our DFT code", "energy_above_hull_meV_per_atom": 20, "magnetic_order": "none"}, "notes_on_the_results": {"notes": ["The remaining notes are on the crystal's structure and ground state.", "Another structure of this formula, one from OQMD in space group P2_1/m, lies 8 meV per atom below the crystal."]}, "run_times": {"this_property": ["Our DFT code, r²SCAN single point with Bader charges (8 atoms, 480 k-points): 51 s on 4 vCPUs (Intel Xeon)."]}}